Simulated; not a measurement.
{"formula": "NiRhCu2", "space_group": "P4mm", "property": "magnetic moments under pressure", "method": {"name": "r²SCAN, from cells of slightly less and more volume with the shape and atoms relaxed, at 0 K", "program": "dft", "known_error": "In our tests of r²SCAN on three strongly magnetic metals, the net moment's fall with pressure was within 12% of the measured one in two of them, but three times too small in YFe₂, and in 29 crystals whose d ln m/d ln V was 1 or more, another meta-GGA found no magnetic order in half, and typically differed by a factor of two in the rest."}, "notes": ["The remaining notes are on the crystal's structure and ground state.", "r²SCAN can give a metal moments that are too large, or that the real one lacks, and can choose the wrong order."], "caution": "The crystal's structure or ground state is in some doubt; see the notes after the results.", "values": {"log_moment_slope_with_log_volume": 1.17, "hydrostatic_bulk_modulus_GPa": 192}, "structure": {"cell": {"a": 2.627, "c": 6.922}, "sites": [["Ni", "1a", 0, 0, 0], ["Rh", "1b", 0.5, 0.5, 0.2486], ["Cu", "1a", 0, 0, 0.5186], ["Cu", "1b", 0.5, 0.5, 0.7602]], "relaxed_in": "r²SCAN", "starting_structure": "a calculated one from the Alexandria database"}, "ground_state": {"method": "r²SCAN", "program": "dft", "energy_above_hull_meV_per_atom": 40, "magnetic_order": "ferromagnetic", "kind_of_order_is_decided_in_this_method": false}, "notes_on_the_results": {"notes": ["With 2% less and more volume (steps of 0.02 in ln V), and the shape and atoms relaxed, in the same magnetic order, the pressure changes by +4.04 and −3.64 GPa, which is a bulk modulus of 192 GPa. Each 1% of volume changes a by 0.28% and c by 0.44%.", "The integral of the spin density's size, which is 0.46 μB per atom, changes by −2.34% when squeezed and by +2.35% when stretched, so d ln m/d ln V is 1.17. The net moment changes by −0.031 and +0.032 μB per formula unit.", "The remaining notes are on the crystal's structure and ground state.", "The magnetic order is undecided, since the lowest states are too close to rank with confidence.", "The ground state leaves out spin–orbit coupling, which is strong on Rh, and can change or remove the moments, and with them the order and any gap."]}, "run_times": {"this_property": ["r²SCAN relaxation in a fixed cell, 7 runs (4 atoms, 4,332 k-points, spin-polarised): from 14 s (1 step) to 74 s (3 steps) on 16 vCPUs, summing to 4.9 min."]}}